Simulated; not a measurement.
{"subject": "Segregation of Ge to the coincidence interface of Mo(110) with Ta-terminated WC-type TaN(0001)", "series": ["Guests at the coincidence interface of Mo(110) with Ta-terminated WC-type TaN(0001), in which the guest changes", "Ge at the interfaces of Mo (bcc), in which the other material or the faces that meet changes"], "method": "Plane-wave PAW r²SCAN, at a cutoff of 510 eV, with no spin–orbit coupling, zero-point energy or entropy. The periodic cell has 188 sites and one guest for every 1.05 nm² of the interface, 7.7 Å from its images. Its size is fixed, and its second interface, whose atoms are held, is 13.5 Å away across the Mo. The learned potential PET-MAD proposed forms at the interface from 45 starts. r²SCAN relaxed 8 of those forms, mostly the likeliest to be lowest. The perfect crystal, in a cell of 128 sites, was searched likewise. The starts had the guest both on sites and in holes, and an atom that it replaces goes to the perfect crystal. A guest beside a vacancy wasn't tried, and a large one may lie lower there. Nor was it tried on the sites of the TaN or inside that, where it may lie lower. Relaxations ran to 0.015 eV/Å, looser than the program's default, on 3 k-points with a Gaussian smearing of 0.25 eV. Each energy is a single point on 23 k-points, at a smearing of 0.15 eV, with a search for lower electronic states, extrapolated to no smearing. In those the program solves a few k-points and interpolates to the rest, which isn't its default, and the search's trials take a coarser mesh. The other cells' meshes are about as dense. The other methods are such single points on r²SCAN's lowest structures, scaled to their own volume of Mo: PBEsol (480 eV, lengths × 0.9932) and RPBE (480 eV, lengths × 1.008). Neighbours are an element's atoms up to 1.25 times as far as its nearest. A segregation energy is a form's energy less that of the guest's lowest form in the perfect crystal, so a negative one means that the interface binds it. Whether the guest would dissolve or precipitate isn't tested.", "known_errors": "In our tests on 6 cases at interfaces, twice the area moved the lowest segregation energy by 0.04 eV on average (8% of the mean size, and at most 0.11 eV), and the change in the work of separation by 0.07 eV on average (8% of the mean size, and at most 0.18 eV). Harder searches on other potentials found a form over 0.05 eV lower, in the bulk or at the interface, in none of 20 random cases, and on the faces in 4 of 20. None of those tests had a compound wire or SiO2. ", "lab_check": "Too few measurements could be compared to pass or fail our segregation energies at interfaces. Against the only one, a loosely measured enthalpy at Al's interface with Al₂O₃, r²SCAN bound the guest too weakly, by 57% of the measured size.", "clean_interface": {"method": "r²SCAN", "surface_cells_of_wire_and_partner": [15, 14], "angle_between_their_shortest_lattice_vectors_deg": 0.4, "wire_strain_percent": 0, "partner_principal_strains_percent": [1.4, -0.7], "wire_thickness_A": 13.5, "partner_thickness_A": 11.0, "wire_atoms_in_a_full_layer": 15, "wire_atoms_added_at_the_interface": 0, "wires_outer_layers": [{"atoms": 15, "spacing_from_the_partners_first_layer_A": 2.37}], "pairs_across_the_interface": {"Mo-N": {"shortest_A": 3.87}, "Mo-Ta": {"shortest_A": 2.72, "within_3.89_A": {"pairs_per_nm2": 53.2, "mean_A": 3.09}}}, "work_of_separation_J_m2": 5.8, "work_of_parting_one_layer_within_the_wire_J_m2": 6.04, "found_by": "learned potentials' searches over translations and the number of the wire's atoms, with the lowest forms relaxed in r²SCAN. The orientation and termination were chosen, and the interface was kept sharp."}, "in_the_perfect_crystal": [{"form": "in place of Mo", "r²SCAN": {"site_without_the_guest": {"neighbours": "14 Mo at a mean 2.91 Å", "Voronoi_volume_A3": 15.6}, "guest_to_neighbours_A": {"Mo": [2.75, 2.75, 2.75, 2.75, 2.76, 2.76, 2.76, 2.76, 3.12, 3.12, 3.12, 3.12, 3.12, 3.12]}, "guest_Voronoi_volume_A3": 15.9, "largest_move_of_the_host_A": 0.03, "guest_Bader_charge_e": -0.57}}], "at_the_interface": [{"form": "in place of Mo, 1.2 Å from the plane", "such_places_per_nm2": 0.95, "r²SCAN": {"site_without_the_guest": {"neighbours": "10 Mo at a mean 2.90 Å and 3 Ta at a mean 2.98 Å", "Voronoi_volume_A3": 16.3}, "guest_to_neighbours_A": {"Mo": [2.68, 2.69, 2.7, 2.71, 2.81, 2.82, 3.1, 3.1, 3.12, 3.3], "Ta": [2.74, 2.99, 3.06]}, "guest_Voronoi_volume_A3": 16.3, "largest_move_of_the_host_A": 0.06, "guest_Bader_charge_e": -0.67, "segregation_energy_eV": -0.47}}, {"form": "in place of Mo, 1.2 Å from the plane", "such_places_per_nm2": 0.95, "r²SCAN": {"site_without_the_guest": {"neighbours": "10 Mo at a mean 2.89 Å and 3 Ta at a mean 2.96 Å", "Voronoi_volume_A3": 16.2}, "guest_to_neighbours_A": {"Mo": [2.68, 2.69, 2.7, 2.71, 2.81, 2.82, 3.08, 3.08, 3.12, 3.29], "Ta": [2.74, 3.01, 3.04]}, "guest_Voronoi_volume_A3": 16.2, "largest_move_of_the_host_A": 0.08, "guest_Bader_charge_e": -0.68, "segregation_energy_eV": -0.44}}, {"form": "in place of Mo, 1.2 Å from the plane", "such_places_per_nm2": 0.95, "r²SCAN": {"site_without_the_guest": {"neighbours": "10 Mo at a mean 2.88 Å and 3 Ta at a mean 2.98 Å", "Voronoi_volume_A3": 16.1}, "guest_to_neighbours_A": {"Mo": [2.69, 2.7, 2.71, 2.73, 2.78, 2.84, 3.07, 3.12, 3.13, 3.25], "Ta": [2.75, 2.99, 3.01]}, "guest_Voronoi_volume_A3": 16.3, "largest_move_of_the_host_A": 0.05, "guest_Bader_charge_e": -0.71, "segregation_energy_eV": -0.42}}, {"form": "in place of Mo, 1.2 Å from the plane", "such_places_per_nm2": 0.95, "r²SCAN": {"site_without_the_guest": {"neighbours": "10 Mo at a mean 2.91 Å and 3 Ta at a mean 2.99 Å", "Voronoi_volume_A3": 16.5}, "guest_to_neighbours_A": {"Mo": [2.69, 2.69, 2.71, 2.71, 2.8, 2.83, 3.11, 3.12, 3.12, 3.29], "Ta": [2.75, 2.94, 3.12]}, "guest_Voronoi_volume_A3": 16.4, "largest_move_of_the_host_A": 0.14, "guest_Bader_charge_e": -0.67, "segregation_energy_eV": -0.4}}, {"form": "in place of Mo, 1.2 Å from the plane", "such_places_per_nm2": 0.95, "r²SCAN": {"site_without_the_guest": {"neighbours": "10 Mo at a mean 2.89 Å and 3 Ta at a mean 2.99 Å", "Voronoi_volume_A3": 16.3}, "guest_to_neighbours_A": {"Mo": [2.7, 2.7, 2.7, 2.73, 2.78, 2.84, 3.09, 3.11, 3.15, 3.26], "Ta": [2.75, 2.96, 3.06]}, "guest_Voronoi_volume_A3": 16.3, "largest_move_of_the_host_A": 0.1, "guest_Bader_charge_e": -0.71, "segregation_energy_eV": -0.4}}, {"form": "in place of Mo, 1.2 Å from the plane", "such_places_per_nm2": 0.95, "r²SCAN": {"site_without_the_guest": {"neighbours": "10 Mo at a mean 2.90 Å and 3 Ta at a mean 2.94 Å", "Voronoi_volume_A3": 16.2}, "guest_to_neighbours_A": {"Mo": [2.69, 2.69, 2.72, 2.73, 2.8, 2.82, 3.06, 3.07, 3.12, 3.25], "Ta": [2.75, 2.96, 3.1]}, "guest_Voronoi_volume_A3": 16.2, "largest_move_of_the_host_A": 0.12, "guest_Bader_charge_e": -0.68, "segregation_energy_eV": -0.33}}, {"form": "in place of Mo, 1.2 Å from the plane (the roomiest site)", "such_places_per_nm2": 0.95, "r²SCAN": {"site_without_the_guest": {"neighbours": "10 Mo at a mean 2.92 Å and 4 Ta at a mean 3.14 Å", "Voronoi_volume_A3": 16.6}, "guest_to_neighbours_A": {"Mo": [2.7, 2.7, 2.72, 2.73, 2.78, 2.83, 3.1, 3.14, 3.15, 3.26], "Ta": [2.75, 2.88, 3.23]}, "guest_Voronoi_volume_A3": 16.5, "largest_move_of_the_host_A": 0.2, "guest_Bader_charge_e": -0.67, "segregation_energy_eV": -0.22}}, {"form": "in place of Mo, 3.4 Å from the plane (the tightest site)", "such_places_per_nm2": 0.95, "r²SCAN": {"site_without_the_guest": {"neighbours": "14 Mo at a mean 2.91 Å", "Voronoi_volume_A3": 15.6}, "guest_to_neighbours_A": {"Mo": [2.69, 2.74, 2.76, 2.76, 2.76, 2.77, 2.77, 2.78, 3.07, 3.09, 3.13, 3.13, 3.14, 3.15]}, "guest_Voronoi_volume_A3": 15.8, "largest_move_of_the_host_A": 0.1, "guest_Bader_charge_e": -0.57, "segregation_energy_eV": 0.08}}], "lowest_form": {"segregation_energy_eV": {"r²SCAN": -0.47, "PBEsol": -0.43, "RPBE": -0.41}, "agreement": "The methods agree on the sign. In r²SCAN, PBEsol and RPBE the interface binds the guest. They span 0.06 eV, or 13% of the largest."}, "cohesion": {"method": "The cell is parted between its two materials by 13 Å of vacuum, with a dipole correction, and relaxed. The change in the work of separation is the guest's energy on the faces less that in its lowest form at the interface (Rice and Wang's measure), so a positive one strengthens it and a negative one embrittles it. This is ideal brittle parting, with no plasticity, and it matters only as far as the guest gathers there. r²SCAN relaxed 4 of the potential's forms on the faces. The two materials stay joined at the cell's second interface.", "lab_check": "This sort missed its lab check, of the sign of a guest's effect on adhesion. With the guest in the lowest form that counted on either face, r²SCAN (in some cases r²SCAN+rVV10) had the right sign in 12 of 13 cases where it lowers a measured adhesion, and in 6 of 11 where it raises one (3 of 11 before we found values on oxides' faces unsound, and stopped counting them). With the guest kept on the wire's face those were 9 of 13 and 9 of 11. Most of the measurements are loose, and a bare face can be far more reactive than a real one.", "doubts": ["Some of these results are doubtful; see the notes after them."], "with_the_guest_on_the_face_of_the_wire": {"form": "in place of Mo, 0.2 Å beyond the outermost plane of the face of Mo", "r²SCAN": {"site_without_the_guest": {"neighbours": "10 Mo at a mean 2.87 Å"}, "guest_to_neighbours_A": {"Mo": [2.76, 2.76, 2.76, 2.76, 2.83, 2.83, 3.1, 3.1, 3.2, 3.2]}, "largest_move_of_the_host_A": 0.08, "guest_Bader_charge_e": -0.6, "change_in_work_function_eV": -0.01, "segregation_energy_eV": -1.68}, "change_in_work_of_separation_eV_per_guest": {"r²SCAN": -1.21, "PBEsol": -1.16, "RPBE": -1.18}, "at_this_coverage": {"r²SCAN": {"J_m2": -0.18, "percent_of_the_clean_work": -3.2}}, "agreement": "The methods agree on the sign. In r²SCAN, PBEsol and RPBE it lowers the work of separation of the interface. They span 0.05 eV, or 4% of the largest."}, "with_the_guest_on_the_face_of_the_other_material": {"form": "added, 2.0 Å beyond the outermost plane of the face of TaN", "r²SCAN": {"guest_to_neighbours_A": {"Ta": [2.64, 2.65, 2.66], "N": [3.46]}, "largest_move_of_the_host_A": 0.05, "guest_Bader_charge_e": -0.66, "change_in_work_function_eV": 0.07, "segregation_energy_eV": -1.25}, "change_in_work_of_separation_eV_per_guest": {"r²SCAN": -0.78, "PBEsol": -0.54, "RPBE": -0.84}, "at_this_coverage": {"r²SCAN": {"J_m2": -0.12, "percent_of_the_clean_work": -2.0}}, "agreement": "The methods agree on the sign. In r²SCAN, PBEsol and RPBE it lowers the work of this parting, which isn't the easiest. They span 0.30 eV, or 36% of the largest."}, "notes_on_the_results": {"doubts": ["In r²SCAN, on the faces, the cell without the guest is magnetic, which may be an artefact."]}}, "structure": {"about": "The lowest form at the interface, relaxed in r²SCAN, in Å, from the guest outwards. The interface is normal to z.", "cell": [[0.0, 7.718, 0.0], [-13.643, 0.0, 0.0], [-0.869, -1.413, 24.556]], "atoms": "Ge 0.00 0.00 0.00; Mo 0.87 1.22 -2.23; Mo -0.98 2.50 -0.01; Mo 2.70 -0.03 0.04; Mo 0.83 -2.58 0.00; Ta -1.36 -0.30 2.37; Mo -2.81 -0.15 0.00; Mo -0.99 -1.40 -2.24; Ta 1.58 -0.97 2.35; Ta 0.60 1.81 2.39; Mo 1.74 -1.36 -2.17; Mo 1.74 2.57 0.03; Mo -1.86 1.14 -2.22; Mo -1.89 -2.70 0.01; Ta -0.39 -3.14 2.40; N -0.06 -1.42 3.84; Ta -2.35 2.52 2.41; N -1.05 1.38 3.85; N 1.90 0.78 3.84; Mo 3.59 1.19 -2.18; Mo -0.06 3.76 -2.21; Mo -3.71 2.40 -0.04; Mo 3.56 -2.65 0.06; Mo -0.05 -0.12 -4.44; Ta 3.54 1.32 2.38; Mo -3.70 -1.44 -2.24; Ta -3.33 -2.37 2.40; N -2.99 -0.75 3.86; Ta -4.30 0.44 2.39; Ta 2.56 -3.70 2.38; Mo 2.68 3.76 -2.18; Mo 4.50 2.46 0.06; Mo -0.96 2.45 -4.45; N 2.86 -1.96 3.84; Mo -2.79 3.72 -2.26; Mo 2.68 -0.11 -4.43; Mo 4.49 -1.41 -2.18; Mo -4.61 1.13 -2.23; Mo 0.86 -2.69 -4.43; Mo -2.80 -0.13 -4.45; Ta 4.50 -1.39 2.38; N 0.92 3.53 3.83; Mo 1.77 2.46 -4.43; Mo -4.62 -2.80 -0.05; Mo 5.41 -0.17 0.06; Ta -1.36 -0.26 5.27; Mo -5.51 -0.24 -0.01; Mo -1.88 -2.70 -4.44; Ta 1.56 -0.84 5.27; N -2.03 -3.54 3.87; Ta 0.59 1.92 5.27; N -3.98 2.02 3.87; Ta -0.39 -3.03 5.28; N 4.82 0.30 3.86; N 3.85 3.02 3.86; Mo 3.56 -2.68 -4.40; Mo -3.70 2.44 -4.44; Ta -2.34 2.52 5.28; Ta 3.51 1.38 5.28; Ta -5.27 3.21 2.39; Ta -3.31 -2.42 5.28; Mo 4.48 2.45 -4.42; Mo 6.30 1.14 -2.19; Ta -4.29 0.34 5.28; Mo 0.86 1.16 -6.66; Mo -6.42 2.33 0.02; N -0.06 -1.37 6.72; Ta 2.54 -3.59 5.27; Mo -0.97 -1.41 -6.66; Mo 6.32 -2.78 0.05; Mo 5.39 3.73 -2.18; Ta -6.24 -1.76 2.38; Ta 6.43 0.95 2.38; N -4.94 -2.93 3.87; N -1.04 1.40 6.72; Mo -6.44 -1.43 -2.21; Mo -4.62 -2.70 -4.45; Mo 5.39 -0.13 -4.43; Ta 5.46 3.64 2.39; Mo -5.53 3.70 -2.22; Mo -1.89 1.16 -6.66; N 1.89 0.82 6.72; Mo 1.77 -1.41 -6.66; Ta 4.48 -1.36 5.28; N -5.91 -0.18 3.86; Mo -5.53 -0.13 -4.45; N 5.79 -2.43 3.86; N -2.99 -0.77 6.72; N 2.86 -1.93 6.72; Mo -0.06 3.73 -6.65; Mo 3.58 1.17 -6.67; Mo -3.71 -1.43 -6.67; N -2.01 -3.54 6.72; N 0.91 -4.14 6.72; N -3.96 1.99 6.72; Ta -5.27 3.10 5.28; Mo 2.68 3.75 -6.67; Mo -2.80 3.72 -6.67; Mo 6.30 -2.70 -4.43; Mo 4.49 -1.40 -6.68; Mo -6.44 2.44 -4.44; Mo -4.62 1.15 -6.68; N 4.81 0.29 6.72; Ta -1.36 -0.24 8.16; N -6.88 2.56 3.87; N 3.84 3.04 6.72; Ta 1.56 -0.84 8.17; Ta 6.43 0.88 5.28; Ta -6.24 -1.86 5.28; Ta 0.59 1.93 8.17; Ta 5.46 -4.10 5.28; Ta -0.39 -3.02 8.16; N -4.94 -2.97 6.72; Mo -0.06 -0.13 -8.85; Ta -2.34 2.53 8.16; N -5.91 -0.22 6.72; Ta 3.51 1.38 8.17; Ta -3.32 -2.42 8.16; N 5.78 -2.45 6.72; Ta -4.29 0.34 8.16; Mo -0.97 2.43 -8.86; Mo 6.30 1.16 -6.69; Ta 2.53 -3.59 8.17; Mo 2.67 -0.10 -8.90; Mo 0.85 -2.68 -8.87; Mo -2.79 -0.16 -8.88; Mo 5.39 3.74 -6.68; Mo 1.76 2.47 -8.89; Mo -6.44 -1.42 -6.69; Ta 4.48 -1.37 8.17; Mo -5.53 3.72 -6.69; Mo -1.88 -2.72 -8.87; N -0.07 -1.38 9.60; N -1.05 1.41 9.58; N 1.89 0.78 9.61; Mo -3.71 2.42 -8.89; N -6.88 2.53 6.72; Mo 3.59 -2.68 -8.91; N -3.00 -0.74 9.57; Ta -5.26 3.10 8.16; N 2.87 -1.97 9.60; Mo 4.49 2.46 -8.93; Mo -4.62 -2.73 -8.91; N -2.03 -3.52 9.58; Ta 6.43 0.87 8.17; Mo 5.40 -0.12 -8.93; Ta -6.24 -1.87 8.17; Mo -5.53 -0.15 -8.92; N 0.91 -4.17 9.61; N -3.97 2.03 9.57; Ta 5.46 -4.10 8.17; N 4.82 0.28 9.59; N 3.85 3.01 9.60; Ta -1.37 -0.24 11.04; N -4.94 -2.93 9.58; Mo 0.85 1.18 -11.10; Ta 1.58 -0.95 11.07; Ta 0.59 1.84 11.05; Mo -0.99 -1.45 -11.12; N -5.91 -0.19 9.58; Mo 6.30 -2.70 -8.94; Mo -6.44 2.43 -8.93; Mo -1.90 1.10 -11.08; Mo 1.77 -1.35 -11.08; N 5.79 -2.45 9.58; Ta -0.39 -3.07 11.05; Ta -2.35 2.58 11.04; Ta 3.54 1.28 11.07; Mo -0.07 3.71 -11.12; Mo 3.57 1.27 -11.14; Ta -3.32 -2.33 11.05; Mo -3.70 -1.53 -11.09; Ta -4.30 0.45 11.06; Ta 2.56 -3.71 11.07; Mo -2.81 3.64 -11.07; Ta 4.51 -1.42 11.06; Mo 2.67 3.83 -11.11; N -6.88 2.54 9.58; Mo -4.60 1.04 -11.13; Mo 4.48 -1.33 -11.17; Ta -5.27 3.20 11.06; Ta -6.24 -1.79 11.06; Mo 6.32 1.15 -11.18; Mo -5.50 3.64 -11.16; Mo -6.41 -1.47 -11.17; Mo 5.40 3.77 -11.17; Ta 5.47 -4.12 11.06; Ta -7.21 0.91 11.06"}, "run_times": ["relaxations with the learned potential PET-MAD, which propose the guest's sites, 3 runs (128 to 188 atoms): 70 to 203 s each on 16 vCPUs (AMD EPYC, Intel Xeon).", "r²SCAN relaxation, 4 runs (128 to 129 atoms): 151 to 989 s each on 8 vCPUs (AMD EPYC, Intel Xeon).", "r²SCAN single point, with a search for lower electronic states, in the DFT code, 2 runs (128 to 188 atoms): 35 to 348 s each on one H200.", "r²SCAN single point, with a search for lower electronic states, in the DFT code, 10 runs (128 to 188 atoms): 462 to 4,562 s each on 16 vCPUs (AMD EPYC, Intel Xeon).", "PBEsol stresses of the perfect crystal, for its lattice, in the DFT code (1 atoms): 5 s on 16 vCPUs (AMD EPYC).", "PBEsol single point, with a search for lower electronic states, in the DFT code, 2 runs (128 atoms): 269 to 1,270 s each on 16 vCPUs (AMD EPYC, Intel Xeon).", "RPBE stresses of the perfect crystal, for its lattice, in the DFT code (1 atoms): 4 s on 16 vCPUs (AMD EPYC).", "RPBE single point, with a search for lower electronic states, in the DFT code, 2 runs (128 atoms): 164 to 348 s each on 16 vCPUs (AMD EPYC, Intel Xeon).", "r²SCAN relaxation, 11 runs (188 atoms): 344 to 840 s each on 16 vCPUs (AMD EPYC, AMD EPYC 9755, Intel Xeon, Intel Xeon 6975P-C).", "PBEsol single point, with a search for lower electronic states, in the DFT code, 3 runs (188 to 189 atoms): 30 to 63 s each on one H100.", "PBEsol single point, with a search for lower electronic states, in the DFT code, 2 runs (188 atoms): 36 to 40 s each on one H200.", "RPBE single point, with a search for lower electronic states, in the DFT code, 3 runs (188 to 189 atoms): 35 to 82 s each on one H100.", "RPBE single point, with a search for lower electronic states, in the DFT code, 2 runs (188 atoms): 43 to 45 s each on one H200.", "r²SCAN relaxation, 5 runs (188 to 189 atoms): 21 to 34 s each on one H100.", "r²SCAN single point, with a search for lower electronic states, in the DFT code, 2 runs (188 to 189 atoms): 112 to 141 s each on one H100."]}